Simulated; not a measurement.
{"formula": "InWO4", "space_group": "P2_1/c", "property": "effective masses", "method": {"name": "r²SCAN+U without spin–orbit coupling or phonons, as the bare bands' conductivity masses, averaged over each edge's carriers at 300 K", "program": "The DFT code and BoltzTraP2 26.3.1", "known_error": "We have no test on magnets, whose masses depend strongly on the functional and the U."}, "notes": ["A carrier's mass is the harmonic mean over directions.", "The distance to the next band is the least at one k-point, among the states within 0.1 eV of the edge.", "Spin–orbit coupling on its heavy atoms can change the masses markedly.", "The moments are held in their order, which a real crystal may have lost at 300 K. Another order, even of nearly the same energy, can halve or double a heavy mass.", "These masses can depend strongly on the U, and with the same U two codes differed by a quarter in one of our tests. Real carriers in such a crystal may hop as small polarons, which are left out.", "The remaining notes are on the crystal's structure and ground state.", "The gap in r²SCAN+U may be too narrow, but a U on Mo or W can also open a gap in a crystal that is really a metal.", "The magnetic orders were compared without spin–orbit coupling, which is strong on W, and can change which is lowest.", "r²SCAN+U can choose the wrong magnetic order, or give one to a crystal that really has none.", "A U can give moments to a compound with one d electron that really has none, as it does the metal SrVO₃, and VO₂, whose ions really pair."], "values": {"electron_mass_mₑ": 1.5, "electron_masses_by_direction_mₑ": {"at 4° from c": 0.87, "along b": 1.6, "at 4° from the normal to the bc plane": 4.2}, "electron_density_of_states_mass_mₑ": 1.5, "effective_density_of_conduction_states_at_300_K_per_cm3": 4.6e+19, "distance_to_the_next_conduction_band_of_its_spin_eV": 0.31, "hole_mass_mₑ": 2.6, "hole_masses_by_direction_mₑ": {"along b": 1.7, "at 10° from the normal to the ab plane": 2.9, "at 10° from a": 4.8}, "hole_density_of_states_mass_mₑ": 6.3, "effective_density_of_valence_states_at_300_K_per_cm3": 3.9e+20, "distance_to_the_next_valence_band_of_its_spin_eV": 0.0}, "structure": {"cell": {"a": 5.777, "b": 4.72, "c": 5.68, "beta": 110.22}, "sites": [["In", "2a", 0, 0, 0], ["W", "2d", 0.5, 0, 0.5], ["O", "4e", 0.1691, 0.1672, 0.3682], ["O", "4e", 0.3725, 0.7176, 0.6731]], "relaxed_in": "r²SCAN+U (U = 3 eV on W)", "starting_structure": "a calculated one from the Alexandria database"}, "ground_state": {"method": "r²SCAN+U", "program": "dft", "energy_above_hull_meV_per_atom": 38, "magnetic_order": "antiferromagnetic"}, "notes_on_the_results": {"notes": ["The magnetic cell is twice as large as the crystal's primitive cell. That folds the bands, so the next band can be the same one, brought from another wavevector.", "The remaining notes are on the crystal's structure and ground state.", "The crystal lies 38 meV per atom above another structure of this formula, one built by analogy with a form of AlWO₄, in space group Cmmm."]}, "run_times": {"this_property": ["r²SCAN+U single point with band energies, 7 runs (24 atoms, 128 k-points, spin-polarised): from 12 s (bands at 1 k-point) to 72 s (bands at 320 k-points) on 16 vCPUs (AMD EPYC), summing to 5.4 min.", "BoltzTraP2, band interpolation and Boltzmann transport (24 atoms, 8 bands, 723 irreducible k-points): 30 s on 4 vCPUs (AMD EPYC).", "Together these used 88 vCPU-minutes."]}}